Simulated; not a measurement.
{"material": "amorphous Ti₅₉Ba₄₁ oxide", "nominal_atomic_percent": {"Ba": 15.83, "O": 61.39, "Ti": 22.78}, "how_its_cells_were_made": "The learned potential PET-MAD-S 1.6 cooled 6 melts of about 101 atoms (starting temperature 3600 to 4300 K) at 80 to 94 K/ps, with its pressure corrected to DFT's, to 45% of their starting temperature, and then to 300 K in a few ps. VASP, in r²SCAN+rVV10 without spin, then relaxed each glass's atoms and volume at 0 K. Springs kept the hot anions from pairing. So fast a quench leaves more disorder than a real glass has, and the composition may really crystallise or unmix.", "cell": "Number 3 of 6. One cell's values scatter about the glass's.", "atoms_in_the_cell": {"Ba": 16, "O": 62, "Ti": 23}, "structure": {"method": "A learned potential's quench, last relaxed in r²SCAN+rVV10 by our DFT code.", "cubic_cell_side_angstrom": 11.517, "positions_angstrom": {"Ba": [[8.67, 4.73, 2.61], [7.19, 4.95, 9.99], [4.03, 7.14, 4.11], [6.28, 0.95, 8.68], [1.06, 10.04, 1.12], [3.46, 6.36, 10.97], [9.2, 9.23, 8.46], [2.19, 0.17, 8.83], [0.52, 2.65, 5.87], [8.77, 11.23, 0.19], [1.12, 5.67, 2.23], [2.15, 1.72, 2.74], [4.87, 3.32, 5.87], [7.5, 7.03, 5.57], [0.05, 3.52, 10.47], [9.27, 11.41, 4.68]], "O": [[8.84, 0.47, 9.23], [0.35, 6.46, 11.01], [3.52, 4.11, 3.64], [3.98, 10.47, 6.96], [5.4, 5.73, 6.04], [8.39, 7.19, 1.08], [4.63, 2.11, 1.79], [9.42, 2.02, 6.57], [9.48, 6.9, 3.88], [4.32, 8.07, 8.83], [2.19, 8.54, 10.98], [4.66, 5.06, 8.68], [5.08, 8.25, 6.31], [9.61, 5.01, 0.16], [6.63, 7.1, 8.36], [7.31, 9.55, 5.04], [3.98, 2.03, 7.98], [3.0, 6.78, 7.06], [6.41, 7.85, 2.92], [6.41, 3.87, 1.67], [6.26, 0.39, 5.99], [3.03, 3.8, 0.86], [11.47, 3.37, 1.58], [7.44, 9.14, 10.73], [0.0, 5.07, 6.81], [2.49, 2.41, 10.18], [2.56, 3.99, 6.99], [10.32, 10.96, 7.01], [0.05, 1.69, 8.53], [9.47, 4.42, 8.46], [3.8, 1.04, 4.59], [1.78, 9.12, 8.37], [11.05, 1.48, 3.65], [3.42, 0.36, 0.27], [9.73, 7.09, 6.81], [6.34, 2.31, 3.85], [0.56, 7.13, 4.85], [2.38, 9.04, 5.57], [8.57, 2.03, 1.85], [9.47, 6.88, 9.64], [6.31, 0.85, 0.21], [10.83, 7.75, 1.43], [4.98, 10.2, 4.32], [11.09, 9.3, 10.38], [11.08, 0.7, 0.87], [5.64, 9.63, 1.32], [1.72, 0.38, 6.26], [1.92, 8.16, 2.81], [1.8, 10.71, 3.75], [6.63, 9.76, 7.94], [8.8, 4.74, 5.55], [4.32, 5.94, 1.82], [7.02, 3.37, 7.62], [0.49, 6.85, 8.46], [5.88, 7.24, 11.02], [5.09, 10.35, 10.08], [4.93, 3.07, 10.33], [11.18, 4.66, 4.1], [10.83, 9.38, 3.59], [6.64, 0.07, 2.86], [8.34, 9.6, 2.36], [2.03, 4.84, 9.27]], "Ti": [[3.81, 2.31, 11.49], [10.08, 6.68, 11.41], [9.64, 8.26, 2.67], [1.73, 5.5, 7.59], [6.0, 8.63, 9.42], [10.34, 6.1, 8.14], [6.86, 8.14, 0.72], [2.83, 11.01, 5.3], [3.48, 3.46, 8.88], [8.63, 3.65, 6.97], [4.97, 6.49, 7.59], [4.45, 4.2, 2.12], [10.49, 1.95, 2.01], [5.8, 9.92, 6.25], [5.08, 11.01, 0.21], [6.55, 9.62, 3.24], [10.74, 5.97, 5.17], [3.14, 8.74, 7.31], [0.85, 8.16, 9.9], [10.05, 0.91, 7.97], [1.08, 8.87, 4.17], [5.58, 0.63, 4.33], [6.58, 2.03, 1.99]]}}, "density": {"method": "The volume that VASP's r²SCAN+rVV10 gave after the learned potential's quench.", "known_error": "It was 4% from the measured density (root mean square) in 45 oxide glasses and dense films.", "g_per_cm3": 4.66}, "thermal_conductivity": {"method": "Calculated by the harmonic theory of Allen and Feldman, in r²SCAN+rVV10 without spin, by our plane-wave PAW DFT code. That relaxed the cell's atoms again at its volume, to 0.003 eV/Å, and found its force constants by perturbation theory, at 500 eV and Γ. They were interpolated to 4×4×4 wavevectors, with the long-ranged forces of the Born charges. A mode's diffusivity sums its couplings to the others by the heat flux, and we gave that sum's delta function a Gaussian's standard deviation of 1 meV, which is four spacings of the lower half of the modes. The modes have Bose–Einstein statistics, and the structure is frozen at every temperature. Anharmonicity, the long free paths of sound waves, any electrons' heat and a film's interfaces are left out.", "known_error": "It usually reads low, and it failed its check on films. For about 55 bulk oxide glasses at room temperature, it gave a median 0.8 of the measured value, and 0.65 to 1.1 for eight in ten. About a quarter of those were measured as diffusivities, which we multiplied by our own heat capacities. For 19 oxide and nitride films the median was 0.8 too, but that range was 0.5 to 1.6, and it predicted the changes between one laboratory's films no better than assuming none. In–Zn and In–Ga–Zn oxides read 0.45 to 0.75, and no oxide of Hf or Zr could be checked. Other temperatures are nearly unchecked, and the cold values can be much lower still, as Si₃N₄'s was at 100 K.", "at_300_k_w_per_m_k": 0.618, "along_x_y_and_z_at_300_k_w_per_m_k": [0.58, 0.621, 0.652], "by_temperature_w_per_m_k": {"100 K": 0.332, "150 K": 0.44, "200 K": 0.519, "250 K": 0.576, "300 K": 0.618, "400 K": 0.671, "500 K": 0.7, "600 K": 0.719}}, "dielectric_response": {"method": "Perturbation theory in r²SCAN+rVV10 by our DFT code, on a shifted 2×2×2 mesh, with the ions' part from the harmonic modes at Γ. One soft mode can dominate that part in a cell.", "known_error": "These weren't themselves checked against measurements. In 356 oxide cells both constants were a median 2% above those of a method in VASP, whose static constant erred by about 25% against measured oxides. That one was 1.6 to 1.8 times too high for five of nine films with much La or Zr, and only 0.4 to 0.6 of the four highest measured constants, those of Nb₂O₅, SrTa₂O₆, LaLuO₃ and a bismuth borate.", "electronic_dielectric_constant": 4.06, "static_dielectric_constant": 19.0, "mean_born_charges_e": {"Ba": 2.83, "O": -2.32, "Ti": 4.3}}, "run_times": ["r²SCAN+rVV10 relaxation, perturbation theory with a field and Allen–Feldman sums in our DFT code (101 atoms): 745 s on 16 vCPUs (AMD EPYC)."]}